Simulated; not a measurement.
{"formula": "Sr3CuPtO6", "space_group": "C2/c", "property": "refractive index and optical absorption", "method": {"name": "r²SCAN by independent particles, moved to HSE06's gap, without excitons, local fields, phonons or spin–orbit coupling", "program": "dft", "known_error": "We have no test on magnets, and in our tests on 54 other crystals with direct gaps over 1.2 eV, it missed the refractive index measured below the gap by 3% on average."}, "notes": ["Spin–orbit coupling, which is left out, narrows the band gap by an estimated 0.06 eV, and may move the onsets by as much.", "The onsets share the error of HSE06's gap. In our tests on nine magnetic oxides of copper, HSE06's gap was always wider than the measured one, by 1.4 eV on average.", "The remaining notes are on the crystal's structure and ground state.", "r²SCAN can choose the wrong magnetic order, or give one to a crystal that really has none."], "caution": "Some of these results are doubtful; see the notes after them.", "values": {"refractive_index_at_long_wavelengths": 2.04, "electronic_permittivity": 4.17, "refractive_index_at_589_nm": 2.1, "refractive_index_at_589_nm_by_polarisation": {"along b": 2.04, "at 36° from c": 2.05, "at 37° from a": 2.2}, "birefringence_at_long_wavelengths": 0.132, "birefringence_at_589_nm": 0.164, "abbe_number": 23, "onset_of_direct_absorption_at_1_per_μm_eV": 3.32, "onset_above_band_gap_eV": 0.03, "onset_of_direct_absorption_at_10_per_μm_eV": 3.5, "direct_absorption_at_589_nm_per_μm": 0, "efficiency_of_an_ideal_solar_cell_0.5_μm_thick_by_direct_absorption_percent": 2.1}, "structure": {"cell": {"a": 9.344, "b": 9.744, "c": 6.687, "beta": 91.55}, "sites": [["Sr", "4e", 0, 0.1008, 0.25], ["Sr", "8f", 0.1855, 0.426, 0.3768], ["Cu", "4e", 0, 0.6943, 0.25], ["Pt", "4c", 0.25, 0.25, 0], ["O", "8f", 0.0557, 0.3382, 0.0358], ["O", "8f", 0.146, 0.072, 0.9288], ["O", "8f", 0.2091, 0.3134, 0.7151]], "relaxed_in": "r²SCAN", "starting_structure": "a measured one from the Crystallography Open Database"}, "ground_state": {"method": "r²SCAN", "program": "dft", "energy_above_hull_meV_per_atom": 0, "magnetic_order": "antiferromagnetic"}, "notes_on_the_results": {"notes": ["Every transition is moved up by 1.90 eV, which makes the least direct gap 3.32 eV, as in HSE06. The band gap in HSE06 is 3.29 eV, and without phonons nothing is absorbed between the two.", "The transition across r²SCAN's least direct gap is forbidden or nearly so: its Kane energy 2|p|²/m is under 0.01 eV. The first transition at that point whose mean Kane energy is 1 eV or more lies 2.94 eV higher.", "The polarisations' onsets lie close together: their spread, from where one reaches 1 per μm to where all do, is 0.03 eV.", "Up to 10 eV, the mean ε₂, smoothed, has peaks of 0.99 at 3.5 eV, 6.6 at 7.6 eV and 5.1 at 9.0 eV.", "The shift exceeds the gap that it corrects, so the strength of the absorption near the edge is uncertain. Where that absorption is strong, the index is uncertain too, even at long wavelengths. In a magnet one shift for all transitions is crude, and those within an ion's own shell, which colour many such crystals, are missing. If p, d or f levels of Pt form a band edge, spin–orbit coupling mixes them, which can brighten a weak or forbidden transition, though not one that parity forbids.", "The remaining notes are on the crystal's structure and ground state.", "Without a U, the gap in r²SCAN of a compound with moments on an open d shell can be several times too narrow."]}, "run_times": {"this_property": ["HSE06 single point with band energies (44 atoms, 12 k-points, bands at 4 k-points, spin-polarised): 81 s on 32 vCPUs (AMD EPYC).", "r²SCAN single point with independent-particle optics, 2 runs (44 atoms, 64 k-points, spin-polarised): 2.0 min (1 k-point for the optics, 136 empty bands) and 85 min (210 empty bands) on 16 vCPUs (AMD EPYC).", "Together these used 24 vCPU-hours."]}}